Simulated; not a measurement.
{"title": "Hydrogen abstraction by a radical, on β-Si₃N₄(0001) with 6.0 NH₂ and 6.0 NH per nm²: first SiH(NMe₂)₃ binds at N–H and loses NMe₂ as HNMe₂; and in this step the radical N takes a hydrogen from the grafted group's NMe₂", "sort": "hydrogen abstraction by a radical", "process": "Steps of this sort occur in a plasma's half-cycle of atomic layer deposition. These molecules and this surface are one of many combinations that were calculated for comparison, and need not be a working process.", "equation": "N–SiH(NMe₂)₂* + N → N–SiH(NMe₂)(NMeCH₂)* + NH", "notation": "A star marks what is bound to the surface. The atoms before a grafted atom count the surface's hydrogens that its ligands have taken, and it may be bonded to more. NMe₂ is dimethylamido.", "surface": "β-Si₃N₄(0001) with 6.0 NH₂ and 6.0 NH per nm², carrying the product of N–H* + SiH(NMe₂)₃ → N–SiH(NMe₂)₂* + HNMe₂. Its Si atom is bonded to one NH of the face's own", "molecules": ["SiH(NMe₂)₃, tris(dimethylamino)silane (3DMAS)", "N, nitrogen atom"], "series": [{"series": "on β-Si₃N₄(0001) with 6.0 NH₂ and 6.0 NH per nm²: first SiH(NMe₂)₃ binds at N–H and loses NMe₂ as HNMe₂; and in this step the radical R takes a hydrogen from the grafted group's NMe₂", "what_changes": "the radical R", "here": "N"}], "method": {"slab": "The slab was cut from the bulk crystal, with five atomic planes. Its lowest layers are held at the bulk's places, and their cut bonds are capped with H. Its top was annealed with the learned potential PET-MAD-S 1.6, and r²SCAN+rVV10 then chose among several forms. The cell has r²SCAN+rVV10's own lattice constants. The crystal's own narrow channels run straight through the slab, to its held back. For this record DFT relaxed all but the 60 held atoms of the slab's 178 (Si₄₆C₄H₅₇N₇₁), in a periodic cell of 13.16 by 13.16 Å at 120° (1.50 nm²) that is 27.5 Å high. Any DFT that went into making the slab beforehand, as for its lattice constants, was done in our DFT code, another plane-wave PAW code.", "dft": "Plane-wave PAW DFT in VASP 6.6.1, with a cutoff of 500 eV, the Γ point alone, Gaussian smearing of 0.01 eV and a dipole correction. Each gas is one molecule in a box, at the same cutoff. The PAW datasets are VASP's C_GW_new, H_GW, N_GW_new and Si, whose projectors are applied in real space on slabs. Structures were converged on r²SCAN+rVV10's own forces, to 0.03 eV/Å unless a doubt says otherwise, by our optimiser, in which a learned potential only chooses the next point. Each energy is then a single point from a fresh start, with its total moment held at a whole number. Where a closed shell on a slab had orbitals that polarise easily, or a narrow gap, a start with opposed moments was tried too, and a triplet if that won, if the gap was narrow or, in r²SCAN+rVV10, if one atom had filled and empty levels close together. A molecule with a small gap was tried at other total moments. Other methods began from r²SCAN+rVV10's moments, and on a slab kept an open shell's total. The lowest state is given, and that search can miss a lower one. The values in HSE06-D3(BJ), rev-vdW-DF2 and RPBE are such single points on r²SCAN+rVV10's structures, and not those methods' own minima or saddles. RPBE has no dispersion term, so can put a state that dispersion binds, as it does a large adsorbed molecule, far too high. Short launches in RPBE start each run, seed its spins, and print the charges of r²SCAN+rVV10's orbitals, which they then hold still. Their energies and forces, of which VASP can warn, aren't used.", "search": "The radical was set down by rule at the 2 most open sites, and the path was sought in DFT from there, with no wider search. Each saddle has a negative curvature in DFT, and was followed down on both sides. Another path, or another reaction altogether, may exist.", "clusters": "A value “on a cluster” is the slab's in HSE06-D3(BJ), plus the named method's less HSE06-D3(BJ)'s on CH5N2, which is cut from each structure around the reacting atoms, with H on its 2 cut bonds. A gas is its own cluster. Those runs are PySCF's, all-electron and scalar-relativistic (X2C), with density fitting and no counterpoise correction. The functionals are in x2c-TZVPPall with added diffuse functions, and the VV10 and rVV10 terms are evaluated on densities that were converged without them. CCSD(T) is on restricted Hartree–Fock orbitals in x2c-TZVPPall, with a frozen core, and without the empty natural orbitals that MP2 and HSE06 hardly fill. MP2 adds those orbitals and the step to x2c-QZVPPall with diffuse functions, without extrapolating. Whatever the cluster leaves out, such as most of a molecule's binding by dispersion, stays the hybrid's. In six other cases, ωB97M-V's values on a cluster lay a mean 0.07 eV (6%) from its values on the whole slab in our DFT code, mostly binding more, and 0.19 eV (25%) for one adsorption.", "zero_point_terms": "They are harmonic, from the vibrations of 6 atoms at and around the reacting bonds, with all the others held. Each is for r²SCAN+rVV10's own states, and needn't suit a method whose value is between others. DFT's are from central differences of 0.03 Å, which soften the turning of an X–H, so that a free H₂'s or HF's reads up to about 200i cm⁻¹. "}, "known_errors": ["This sort of step hasn't been checked against measurements. Where 17 of our saddles' energies from the gas were set against experiments, mostly for small molecules on silicon and metals, r²SCAN+rVV10 was off by 0.38 eV on average (70% of their mean size), and too low in 16. On the same structures the error was 0.30 eV (55%) in rev-vdW-DF2, 0.28 eV (51%) in RPBE. These checks, and any counts of repeated searches, are from calculations in our DFT code, another code. On our DFT code's structures for 81 cases, VASP's barriers and energies differed from that code's by a mean 0.016 eV in r²SCAN+rVV10 (1.4% of their mean size), by 0.009 eV or less in HSE06-D3(BJ) and RPBE (under 1%), and by 0.031 eV in rev-vdW-DF2 (3%). In the 38 quickest of 64 cases that were repeated whole, r²SCAN+rVV10's values differed by a median 0.013 eV (1%). But three of those searches ended with another path or site, and had values up to fourfold, or 1.5 eV, apart.", "In our DFT code, a finer k-mesh moved barriers and reaction energies by under 0.01 eV on average (under 1%), and by 0.17 eV at most.", "Energies are electronic ones, extrapolated to no smearing, with no zero-point, thermal or entropy terms and no spin–orbit coupling. They hold for this slab and coverage, and the slab's size wasn't varied for this case."], "reacting_bonds": {"site_and_mechanism": "from a CH₃ bonded to one N", "bonds_to_form": ["N179–H173"], "bonds_to_break": ["C170–H173"]}, "outcome": "One saddle was found on the path. The path's largest rise is from the path's start to the products apart.", "values": [{"quantity": "barrier", "definition": "The energy of the saddle less that of the path's start.", "eV": {"r²SCAN+rVV10": 0.48, "CCSD(T) on a cluster": null, "HSE06-D3(BJ)": 0.49, "rev-vdW-DF2": 0.41, "RPBE": 0.37, "ωB97M-V on a cluster": null}, "agreement": "The slab's 3 methods with dispersion span 0.08 eV, or 17% of r²SCAN+rVV10's value.", "zero_point_term_to_add_eV": {"r²SCAN+rVV10": -0.17}}, {"quantity": "saddle's energy from the gas", "definition": "The energy of the saddle less that of the reactants apart. It's negative where the saddle lies below the gas's level.", "eV": {"r²SCAN+rVV10": 0.29, "CCSD(T) on a cluster": null, "HSE06-D3(BJ)": 0.41, "rev-vdW-DF2": 0.15, "RPBE": 0.43, "ωB97M-V on a cluster": null}, "agreement": "The slab's 3 methods with dispersion agree on the sign, and span 0.26 eV, or 90% of r²SCAN+rVV10's value. RPBE, without dispersion, has the same sign as r²SCAN+rVV10.", "zero_point_term_to_add_eV": {"r²SCAN+rVV10": -0.15}}, {"quantity": "reverse barrier", "definition": "The energy of the saddle less that of the path's end.", "eV": {"r²SCAN+rVV10": 0.29, "CCSD(T) on a cluster": null, "HSE06-D3(BJ)": 0.37, "rev-vdW-DF2": 0.2, "RPBE": 0.28, "ωB97M-V on a cluster": null}, "agreement": "The slab's 3 methods with dispersion span 0.17 eV, or 59% of r²SCAN+rVV10's value.", "zero_point_term_to_add_eV": {"r²SCAN+rVV10": -0.05}}, {"quantity": "largest rise", "definition": "Each method's own largest rise from one state to a later one, between the reactants and the products, among the states that it calculated. In r²SCAN+rVV10 it's from the path's start to the products apart.", "eV": {"r²SCAN+rVV10": 0.58, "CCSD(T) on a cluster": null, "HSE06-D3(BJ)": 0.49, "rev-vdW-DF2": 0.59, "RPBE": 0.43, "ωB97M-V on a cluster": null}, "agreement": "The slab's 3 methods with dispersion span 0.10 eV, or 17% of r²SCAN+rVV10's value.", "zero_point_term_to_add_eV": {"r²SCAN+rVV10": -0.21}}, {"quantity": "adsorption energy", "definition": "The energy of the path's start less that of the reactants apart. It's negative where the gas binds, before it reacts. That state is only where the aimed path led, and no other place was searched.", "eV": {"r²SCAN+rVV10": -0.18, "CCSD(T) on a cluster": null, "HSE06-D3(BJ)": -0.08, "rev-vdW-DF2": -0.26, "RPBE": 0.06, "ωB97M-V on a cluster": null}, "agreement": "The slab's 3 methods with dispersion agree on the sign, and span 0.18 eV, or 100% of r²SCAN+rVV10's value. RPBE, without dispersion, has the opposite sign to r²SCAN+rVV10.", "zero_point_term_to_add_eV": {"r²SCAN+rVV10": 0.02}}, {"quantity": "reaction energy", "definition": "The energy of the products apart less that of the reactants apart. It's negative where the step releases energy. The surface after was relaxed from this path's end, and may not be in its lowest form.", "eV": {"r²SCAN+rVV10": 0.4, "CCSD(T) on a cluster": null, "HSE06-D3(BJ)": 0.4, "rev-vdW-DF2": 0.33, "RPBE": 0.22, "ωB97M-V on a cluster": null}, "agreement": "The slab's 3 methods with dispersion agree on the sign, and span 0.07 eV, or 18% of r²SCAN+rVV10's value. RPBE, without dispersion, has the same sign as r²SCAN+rVV10.", "zero_point_term_to_add_eV": {"r²SCAN+rVV10": -0.18}}, {"quantity": "reaction energy before anything leaves", "definition": "The energy of the path's end less that of the reactants apart.", "eV": {"r²SCAN+rVV10": 0.01, "CCSD(T) on a cluster": null, "HSE06-D3(BJ)": 0.05, "rev-vdW-DF2": -0.05, "RPBE": 0.15, "ωB97M-V on a cluster": null}, "agreement": "The slab's 3 methods with dispersion disagree on the sign, and span 0.10 eV.", "zero_point_term_to_add_eV": {"r²SCAN+rVV10": -0.09}}, {"quantity": "desorption energy of what leaves", "definition": "The energy of the products apart less that of the path's end. It includes the surface's relaxation afterwards, and no barrier to it was searched for.", "eV": {"r²SCAN+rVV10": 0.39, "CCSD(T) on a cluster": null, "HSE06-D3(BJ)": 0.35, "rev-vdW-DF2": 0.38, "RPBE": 0.07, "ωB97M-V on a cluster": null}, "agreement": "The slab's 3 methods with dispersion agree on the sign, and span 0.04 eV, or 10% of r²SCAN+rVV10's value. RPBE, without dispersion, has the same sign as r²SCAN+rVV10.", "zero_point_term_to_add_eV": {"r²SCAN+rVV10": -0.09}}], "rate_constants": {"about": "log₁₀ of rates in s⁻¹ over one saddle at one site, by harmonic transition-state theory. Each takes its method's energies, and r²SCAN+rVV10's quantum vibrations of the atoms that the zero-point terms cover, with those under 50 cm⁻¹ raised to that. The spread is that of the methods with dispersion. It isn't the whole error, since tunnelling, other paths, anharmonic motion and the other atoms' entropy are left out. None is given where a barrier is too low for the theory, or from a molecule that the method binds by under 3kT. They haven't been checked against measurements, and aren't rates of growth or etching.", "tables": [{"of": "From the gas over the saddle. It's for a free site and an ideal gas at 1 Torr, and holds while adsorbed molecules mostly desorb again. None is given where they would mostly fill the site. The products lie above this saddle, so the whole step can be far slower.", "rates": [{"celsius": 100, "log10_per_second": {"r²SCAN+rVV10": 2.6, "HSE06-D3(BJ)": 1.0, "rev-vdW-DF2": 4.5, "RPBE": 0.7}, "spread_in_decades": 3.5}, {"celsius": 200, "log10_per_second": {"r²SCAN+rVV10": 3.1, "HSE06-D3(BJ)": 1.8, "rev-vdW-DF2": 4.6, "RPBE": 1.6}, "spread_in_decades": 2.8}, {"celsius": 300, "log10_per_second": {"r²SCAN+rVV10": 3.4, "HSE06-D3(BJ)": 2.3, "rev-vdW-DF2": 4.6, "RPBE": 2.2}, "spread_in_decades": 2.3}, {"celsius": 400, "log10_per_second": {"r²SCAN+rVV10": 3.6, "HSE06-D3(BJ)": 2.7, "rev-vdW-DF2": 4.7, "RPBE": 2.6}, "spread_in_decades": 2.0}]}, {"of": "From the path's start over the saddle. The molecule can desorb instead, so this doesn't rank gases by how readily they react. The products lie above this saddle, so the whole step can be far slower.", "rates": [{"celsius": 100, "log10_per_second": {"r²SCAN+rVV10": 8.6, "HSE06-D3(BJ)": null, "rev-vdW-DF2": 9.5, "RPBE": null}}, {"celsius": 200, "log10_per_second": {"r²SCAN+rVV10": 9.5, "HSE06-D3(BJ)": null, "rev-vdW-DF2": 10.3, "RPBE": null}}, {"celsius": 300, "log10_per_second": {"r²SCAN+rVV10": 10.2, "HSE06-D3(BJ)": null, "rev-vdW-DF2": 10.7, "RPBE": null}}, {"celsius": 400, "log10_per_second": {"r²SCAN+rVV10": null, "HSE06-D3(BJ)": null, "rev-vdW-DF2": 11.1, "RPBE": null}}]}, {"of": "Backwards from the path's end over the saddle. The molecule can desorb instead, so this doesn't rank gases by how readily they react.", "rates": [{"celsius": 100, "log10_per_second": {"r²SCAN+rVV10": 9.5, "HSE06-D3(BJ)": 8.5, "rev-vdW-DF2": 10.6, "RPBE": null}, "spread_in_decades": 2.1}, {"celsius": 200, "log10_per_second": {"r²SCAN+rVV10": 10.2, "HSE06-D3(BJ)": 9.3, "rev-vdW-DF2": 11.0, "RPBE": null}, "spread_in_decades": 1.7}, {"celsius": 300, "log10_per_second": {"r²SCAN+rVV10": 10.6, "HSE06-D3(BJ)": 9.9, "rev-vdW-DF2": 11.3, "RPBE": null}, "spread_in_decades": 1.4}, {"celsius": 400, "log10_per_second": {"r²SCAN+rVV10": 10.9, "HSE06-D3(BJ)": 10.3, "rev-vdW-DF2": 11.5, "RPBE": null}, "spread_in_decades": 1.2}]}]}, "notes": ["A separate search over sites and conformers found no product of this equation alone that lies more than 0.05 eV below this path's.", "CCSD(T) on a cluster gave no energy for the arriving gas, the path's start, the saddle, the path's end and the leaving gas. A closed shell or a doublet on the cluster can't stand for the slab's spin.", "ωB97M-V on a cluster gave no energy for the arriving gas, the path's start, the saddle, the path's end and the leaving gas. A closed shell or a doublet on the cluster can't stand for the slab's spin.", "HSE06-D3(BJ)'s values, and any that build on them, are less sure for the path's end, where r²SCAN+rVV10's gap is under 0.3 eV, since exact exchange on so few k-points can open a false gap.", "HSE06-D3(BJ)'s exact exchange is on VASP's coarser grid (PRECFOCK = Fast). "], "states": {"about": "All of these are r²SCAN+rVV10's, unless a key names another method. An atom's number is its place in the cell, and a bonded neighbour is any atom within about 1.3 times the sum of the covalent radii, which at a saddle can be a mere contact. Energies count from the surface before the step, with any arriving gas far away. An imaginary wavenumber is from DFT's curvature along a direction that the optimiser's model gave, so its size is roughly a lower limit. Stiff vibrations are the harmonic ones above 1300 cm⁻¹, of the atoms around the reacting bonds alone. An atom's moment is that within its Voronoi cell. A slab's gap and edges are those of the whole thin slab at its k-points, surface states and underside included, so they aren't the material's own. Where a molecule has no bound empty level, its LUMO is a state of its box. The dipole is the whole cell's, and is positive where its positive end is on top. Bader's charges are from VASP's smooth valence density, in basins that critic2 found, and in tests lay up to 0.23 e from those of our DFT code (about 6% of Si's, and 10% of H's). ", "in_order": [{"state": "the surface before the step", "is": "a minimum", "lengths_Å": {"C170–H173": 1.1}, "stiff_vibrations_per_cm": [1434, 1472, 1498, 2941, 2988, 3092], "bonded_neighbours_Å": {"C170": "H174 1.09, H173 1.10, H175 1.10, N171 1.45", "H173": "C170 1.10"}, "bader_charges_e": {"C170": 0.38, "H173": 0.0}, "gap_eV": {"r²SCAN+rVV10": 3.73, "HSE06-D3(BJ)": 4.16}, "band_edges_from_the_vacuum_eV": {"r²SCAN+rVV10": {"highest_filled": -4.39, "lowest_empty": -0.66}, "HSE06-D3(BJ)": {"highest_filled": -5.01, "lowest_empty": -0.84}}, "dipole_e_Å": 0.63}, {"state": "the arriving gas", "is": "an atom of N", "bonded_neighbours_Å": {"N179": "none"}, "bader_charges_e": {"N179": 0.0}, "moments_muB": {"molecule": 3.0, "N179": 3.0}}, {"state": "the path's start", "is": "a minimum", "energy_eV": -0.18, "lengths_Å": {"N179–H173": 2.81, "C170–H173": 1.1}, "stiff_vibrations_per_cm": [1430, 1471, 1491, 2945, 3002, 3099], "bonded_neighbours_Å": {"C170": "H174 1.09, H173 1.10, H175 1.10, N171 1.45", "H173": "C170 1.10", "N179": "none"}, "bader_charges_e": {"C170": 0.4, "H173": -0.01, "N179": -0.1}, "moments_muB": {"cell": 3.0, "N179": 2.75}, "gap_eV": {"r²SCAN+rVV10": 1.54, "HSE06-D3(BJ)": 2.52}, "dipole_e_Å": 0.63}, {"state": "the saddle", "is": "a saddle", "energy_eV": 0.29, "lengths_Å": {"N179–H173": 1.29, "C170–H173": 1.39}, "angles_deg": {"C170–H173–N179": 166}, "imaginary_wavenumber_per_cm": 1351, "stiff_vibrations_per_cm": [1455, 3025, 3151], "bonded_neighbours_Å": {"C170": "H174 1.09, H175 1.09, H173 1.39, N171 1.40", "H173": "N179 1.29, C170 1.39", "N179": "H173 1.29"}, "bader_charges_e": {"C170": 0.3, "H173": 0.26, "N179": -0.34}, "moments_muB": {"cell": 3.0, "N179": 2.2, "C170": 0.26, "N171": 0.17, "H173": 0.15}, "gap_eV": {"r²SCAN+rVV10": 1.37, "HSE06-D3(BJ)": 2.5}, "dipole_e_Å": 0.59}, {"state": "the path's end", "is": "a minimum", "energy_eV": 0.01, "lengths_Å": {"N179–H173": 1.05, "C170–H173": 2.23}, "stiff_vibrations_per_cm": [1464, 3025, 3116, 3238], "bonded_neighbours_Å": {"C170": "H174 1.08, H175 1.08, N171 1.38", "H173": "N179 1.05", "N179": "H173 1.05"}, "bader_charges_e": {"C170": 0.35, "H173": 0.39, "N179": -0.44}, "moments_muB": {"cell": 3.0, "N179": 1.82, "C170": 0.49, "N171": 0.2, "H173": 0.19}, "gap_eV": {"r²SCAN+rVV10": 0.14, "HSE06-D3(BJ)": 1.14}, "dipole_e_Å": 0.59}, {"state": "the surface after the step", "is": "a minimum", "stiff_vibrations_per_cm": [1468, 3144, 3264], "bonded_neighbours_Å": {"C170": "H174 1.08, H175 1.08, N171 1.38"}, "bader_charges_e": {"C170": 0.35}, "moments_muB": {"cell": 1.0, "C170": 0.56, "N171": 0.17}, "gap_eV": {"r²SCAN+rVV10": 2.13, "HSE06-D3(BJ)": 2.71}, "band_edges_from_the_vacuum_eV": {"r²SCAN+rVV10": {"highest_filled": -3.2, "lowest_empty": -1.07}, "HSE06-D3(BJ)": {"highest_filled": -3.69, "lowest_empty": -0.98}}, "dipole_e_Å": 0.43}, {"state": "the leaving gas", "is": "a molecule of NH", "lengths_Å": {"N179–H173": 1.04}, "stiff_vibrations_per_cm": [3246], "bonded_neighbours_Å": {"H173": "N179 1.04", "N179": "H173 1.04"}, "bader_charges_e": {"H173": 0.36, "N179": -0.36}, "moments_muB": {"molecule": 2.0, "N179": 1.85, "H173": 0.15}, "homo_lumo_gap_eV": {"r²SCAN+rVV10": 5.09, "HSE06-D3(BJ)": 6.36}}]}, "structures": {"about": "Positions in Å of the reacting groups and the atoms that hold them, with the vacuum along +z. The slab is periodic in its plane, so two bonded atoms may be printed a cell apart. The minima and saddles are r²SCAN+rVV10's.", "the path's start": "C170 2.84 8.46 18.44; N171 2.89 8.41 16.99; H173 3.11 7.49 18.87; H174 1.84 8.72 18.78; H175 3.55 9.21 18.85; N179 2.35 5.77 16.78", "the saddle": "C170 2.73 7.51 18.10; N171 2.96 8.14 16.87; H173 2.46 6.19 17.77; H174 1.84 7.85 18.63; H175 3.61 7.40 18.73; N179 2.24 5.07 17.17", "the path's end": "C170 2.77 8.06 18.29; N171 2.93 8.31 16.94; H173 2.32 5.95 17.75; H174 1.89 8.46 18.78; H175 3.65 7.82 18.88; N179 2.20 5.15 17.07"}, "run_times": ["search for the lowest product with the learned potential PET-MAD and D3(BJ), 2 runs (179 to 188 atoms): 668 to 890 s each on 16 vCPUs (AMD EPYC).", "first guesses at the step's saddles with the learned potential PET-MAD and D3(BJ) (188 atoms): 1,557 s on 16 vCPUs (AMD EPYC).", "relaxations with a learned potential, and not DFT (178 atoms): 83 s on one shared H100.", "checks of the proposed structures with the learned potential PET-MAD and D3(BJ) (188 atoms): 131 s on 8 vCPUs (AMD EPYC).", "single points of a molecule or a capped cluster in HSE06-D3(BJ), ωB97M-V, r²SCAN+rVV10, in a triple-zeta basis, in PySCF, 2 runs (6 to 7 atoms): 31 to 46 s each on 8 vCPUs (Intel Xeon).", "CCSD(T) of a molecule or a capped cluster in a triple-zeta basis, with MP2 in a quadruple-zeta one, in PySCF, 2 runs (6 to 7 atoms): 19 to 31 s each on 8 vCPUs (Intel Xeon)."]}